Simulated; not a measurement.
{"formula": "Ta3VSe6", "space_group": "P6_322", "property": "Bader charges", "method": {"name": "r²SCAN, with Bader's analysis of the density", "program": "our DFT code", "known_error": "In our tests on over 100 crystals, our DFT code's and VASP's mean charges of an element differed by 0.01 e in the median, and by about 0.3 e at most, in perchlorates, where our DFT code's match a calculation with all the electrons."}, "notes": ["A Bader charge is not an oxidation state: in a salt it's usually smaller, and in an alloy it also counts how the atoms share the space.", "Our own script averages the atoms' charges, and gives any maximum of the density on a bond between two like atoms of a non-metal or metalloid to those atoms.", "Electrons between the atoms, as in an electride, count as an atom's unless the density has a maximum there.", "The values leave out spin–orbit coupling.", "The remaining notes are on the crystal's structure and ground state.", "r²SCAN can give a metal moments that are too large, or that the real one lacks, and can choose the wrong order."], "caution": "The crystal's structure or ground state is in some doubt; see the notes after the results.", "structure": {"cell": {"a": 6.019, "c": 12.865}, "sites": [["Ta", "2a", 0, 0, 0], ["Ta", "4f", "1/3", "2/3", 0.0002], ["V", "2c", "1/3", "2/3", 0.25], ["Se", "12i", 0.0032, 0.3329, 0.8712]], "relaxed_in": "r²SCAN", "starting_structure": "a calculated one from the Materials Project"}, "values": {"mean_charges_e": {"Ta": 1.47, "V": 1.29, "Se": -0.95}, "mean_basin_volumes_Å3": {"Ta": 14.6, "V": 11.0, "Se": 24.5}}, "ground_state": {"method": "r²SCAN", "program": "our DFT code", "energy_above_hull_meV_per_atom": 0, "magnetic_order": "antiferromagnetic", "kind_of_order_is_decided_in_this_method": false}, "notes_on_the_results": {"notes": ["The remaining notes are on the crystal's structure and ground state.", "The magnetic order is undecided, since the lowest states are too close to rank with confidence.", "The ground state's bands, in r²SCAN, touch or overlap only slightly, and that functional can close a real gap.", "Spin–orbit coupling takes the ground state's density of states at the Fermi level from 0.14 to 0.17 per eV per atom."]}, "run_times": {"this_property": ["Our DFT code, r²SCAN single point with Bader charges (40 atoms, 128 k-points, spin-polarised): 4.7 min on 16 vCPUs (AMD EPYC)."]}}